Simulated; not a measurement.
{"formula": "FeS2O6", "space_group": "P-1", "property": "refractive index and optical absorption", "method": {"name": "r²SCAN+U by independent particles, moved to HSE06's gap, without excitons, local fields, phonons or spin–orbit coupling", "program": "dft", "known_error": "We have no test on magnets, and in our tests on 54 other crystals with direct gaps over 1.2 eV, it missed the refractive index measured below the gap by 3% on average."}, "notes": ["In a magnet one shift for all transitions is crude, and those within an ion's own shell, which colour many such crystals, are missing.", "The onsets share the error of HSE06's gap. In our tests on 44 magnetic insulators of 3d metals, HSE06 missed the measured gap, mostly an edge of absorption, by 0.7 eV on average, and was usually too wide.", "The remaining notes are on the crystal's structure and ground state.", "In our tests on oxides, the gap in r²SCAN with a U missed measured ones by 0.5 eV on average, and was about as often too wide as too narrow.", "r²SCAN+U can choose the wrong magnetic order, or give one to a crystal that really has none."], "caution": "Some of these results are doubtful; see the notes after them.", "structure": {"cell": {"a": 6.4, "b": 6.517, "c": 6.79, "alpha": 94.1, "beta": 113.14, "gamma": 90.17}, "sites": [["Fe", "2i", 0.1126, 0.3531, 0.2089], ["S", "2i", 0.0712, 0.8602, 0.2977], ["S", "2i", 0.3385, 0.6282, 0.6704], ["O", "2i", 0.0383, 0.6727, 0.144], ["O", "2i", 0.1678, 0.0292, 0.2264], ["O", "2i", 0.2036, 0.7051, 0.7891], ["O", "2i", 0.2457, 0.4326, 0.5461], ["O", "2i", 0.3372, 0.7906, 0.5126], ["O", "2i", 0.4228, 0.3817, 0.1864]], "relaxed_in": "r²SCAN+U (U = 2.5 eV on Fe)", "starting_structure": "a calculated one from the Alexandria database"}, "values": {"refractive_index_at_long_wavelengths": 1.68, "electronic_permittivity": 2.82, "refractive_index_at_589_nm": 1.7, "refractive_index_at_589_nm_by_polarisation": {"at 24° from a": 1.62, "at 35° from b": 1.73, "at 49° from c": 1.76}, "birefringence_at_long_wavelengths": 0.123, "birefringence_at_589_nm": 0.14, "abbe_number": 37, "onset_of_direct_absorption_at_1_per_μm_eV": 3.98, "onset_above_band_gap_eV": 0.17, "onset_of_direct_absorption_at_10_per_μm_eV": 5.44, "direct_absorption_at_589_nm_per_μm": 0, "efficiency_of_an_ideal_solar_cell_0.5_μm_thick_by_direct_absorption_percent": 0.1}, "ground_state": {"method": "r²SCAN+U", "program": "dft", "energy_above_hull_meV_per_atom": 71, "magnetic_order": "antiferromagnetic"}, "notes_on_the_results": {"notes": ["Every transition is moved up by 0.67 eV, which makes the least direct gap 3.81 eV, as in HSE06. That is also its band gap.", "The transition across r²SCAN+U's least direct gap is forbidden or nearly so: its Kane energy 2|p|²/m is under 0.01 eV. The first transition at that point whose mean Kane energy is 1 eV or more lies 1.79 eV higher.", "Some polarisation reaches 1 per μm at 3.96 eV, but from 4.77 to 5.22 eV none does, and only at 5.52 eV do they all. The first polarisation lies at 32° from b and the last at 17° from a, 70° apart. In between, the strongest absorption falls back to 0.02 per μm, at 5.15 eV.", "Up to 11 eV, the mean ε₂, smoothed, has peaks of 0.19 at 4.2 eV, 1.8 at 5.7 eV, 1.8 at 7.6 eV and 2.6 at 10.5 eV.", "A weaker band lies below the main absorption, and the onset at 1 per μm may be either's."]}, "run_times": {"this_property": ["HSE06 single point with band energies (36 atoms, 12 k-points, bands at 6 k-points, spin-polarised): 61 s on 16 vCPUs (AMD EPYC).", "r²SCAN+U single point with independent-particle optics, 2 runs (36 atoms, 80 k-points, spin-polarised): 2.0 min (1 k-point for the optics, 77 empty bands) and 64 min (130 empty bands) on 16 vCPUs (AMD EPYC).", "Together these used 18 vCPU-hours."]}}